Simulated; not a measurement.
{"formula": "CsHoZnTe3", "space_group": "Cmcm", "property": "the gap and the moments in a hybrid functional", "method": {"name": "a hybrid functional, starting from the crystal as relaxed in r²SCAN+rVV10", "program": "dft", "settings": {"hybrid": "r2SCAN0"}, "run_in": "r²SCAN0", "as_run": ["The DFT code calculated the crystal as relaxed in r²SCAN+rVV10, with no atom moved, in r²SCAN0, which has 25% exact exchange at every range, with the rest of exchange and correlation from r²SCAN."], "in_general": "Bands and any moments are made self-consistent in the hybrid from the ground state's magnetic order, with atoms held and without spin–orbit coupling. The less a crystal screens, the more exact exchange it needs. In our tests against 125 nonmagnetic solids' measured gaps, HSE06 was mostly nearer where PBE0 gave under 5 eV, which averaged 0.5 too wide. PBE0 was nearer above. Beyond 6.5 eV both fell short. The DFT code gives the levels and the moments, and our own scripts find the band edges among them.", "caveats": ["The 4f electrons of Ho are held in the core, so these bands lack their levels, some of which may really lie inside a gap.", "Spin–orbit coupling, which is left out, may narrow this gap. In our tests on 257 tellurides, pooled over methods from PBE and r²SCAN to hybrids and G₀W₀, it took 0.2 eV off the gap in the median, and up to 0.6.", "Our PAW files hold the 4f electrons of Ho in the core, as those of a trivalent ion, so its 4f moments and levels are left out unless a method treats that shell by name."]}, "notes": ["The DFT code calculated the crystal as relaxed in r²SCAN+rVV10, with no atom moved, in r²SCAN0, which has 25% exact exchange at every range, with the rest of exchange and correlation from r²SCAN.", "The 4f electrons of Ho are held in the core, so these bands lack their levels, some of which may really lie inside a gap."], "structure": {"cell": {"a": 4.364, "b": 16.744, "c": 11.568}, "sites": [["Cs", "4c", 0, 0.2554, 0.25], ["Ho", "4a", 0, 0, 0], ["Zn", "4c", 0, 0.5402, 0.25], ["Te", "4c", 0, 0.9419, 0.25], ["Te", "8f", 0, 0.3775, 0.5562]], "relaxed_in": "r²SCAN+rVV10", "starting_structure": "a measured one from the Crystallography Open Database"}, "values": {"band_gap_by_r²SCAN0_in_eV": 2.95}, "notes_on_the_results": {"notes": ["Band gap (r²SCAN0): 2.95 eV, indirect, from Γ to the zone-boundary point k = (0, 1, 0). The least direct gap is 2.99 eV, at Γ. Spin–orbit coupling, which is left out, may narrow this gap. In our tests on 257 tellurides, pooled over methods from PBE and r²SCAN to hybrids and G₀W₀, it took 0.2 eV off the gap in the median, and up to 0.6. r²SCAN+rVV10's own gap is 1.70 eV, and direct. Here k is in the reciprocal axes of the conventional cell."]}, "run_times": {"this_calculation": ["r²SCAN0 single point with band energies (12 atoms, 24 k-points, bands at 3 k-points): 2.7 min on 16 vCPUs (AMD EPYC)."]}}